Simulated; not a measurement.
{"formula": "Fe2Ni", "space_group": "Cmcm", "property": "electric field gradients and quadrupole couplings", "method": {"name": "r²SCAN", "program": "our DFT code", "known_error": "In our tests on 74 crystals, none a known magnet or with a U, 83 quadrupole couplings lay typically 10% from the measured ones, but small ones can be far off, and in four salts with nearly degenerate d orbitals Fe's Mössbauer splittings were mostly 1.6 to 3 times too large."}, "notes": ["The gradients are for atoms at rest. Vzz is the tensor's principal value of largest size. A coupling is the size of eQVzz/h, for the isotope's tabulated quadrupole moment Q (Stone, IAEA, INDC(NDS)-0833, 2021). A site's number counts its element's sites in the structure's order.", "The gradient at Ni is less sure than the known error says. In our repeats of gradients over 0.3 × 10²¹ V/m² that passed our other checks, our DFT code's and VASP's sizes differed by over a quarter at 17 of 48 sites of Ni and 12 of 44 of Ir, against 4% of all others.", "The gradients are those of the magnetic state, whose order, uneven filling of the orbitals or slight distortion can give a site a gradient or an asymmetry that the structure's symmetry forbids. Where it makes a site's atoms differ, the largest is given. An NQR line leaves out the hyperfine field of that order, which would split it.", "The remaining notes are on the crystal's structure and ground state.", "r²SCAN puts the magnetic metals Cr, Fe and Co too low in energy beside many of their compounds, so one that has been made can seem unstable, most of all where that element is among its competing phases.", "r²SCAN can give a metal moments that are too large, or that the real one lacks, and can choose the wrong order."], "caution": "Some of these results are doubtful; see the notes after them.", "values": {"sites": {"Fe1": {"Vzz_1e21_V_per_m2": 1.05, "asymmetry": 0.99}, "Fe2": {"Vzz_1e21_V_per_m2": 2.77, "asymmetry": 0.08}, "Ni": {"Vzz_1e21_V_per_m2": 5.36, "asymmetry": 0.03, "Vzz_axis": "along a (towards a neighbouring Ni)", "isotope": "61Ni", "quadrupole_coupling_size_MHz": 21.0, "highest_NQR_line_MHz": 10.5}}}, "structure": {"cell": {"a": 2.683, "b": 12.537, "c": 4.132}, "sites": [["Fe", "4c", 0, 0.0774, 0.25], ["Fe", "4c", 0, 0.745, 0.25], ["Ni", "4c", 0, 0.4077, 0.25]], "relaxed_in": "r²SCAN", "starting_structure": "a calculated one from the Alexandria database"}, "ground_state": {"method": "r²SCAN", "program": "our DFT code", "energy_above_hull_meV_per_atom": 61, "magnetic_order": "ferromagnetic"}, "notes_on_the_results": {"notes": ["By Löwdin's projections, Ni's d orbitals hold 8.78 electrons, and dxy + dx²−y² − (dxz + dyz)/2 − dz² is +0.14, with z along the axis of Vzz. These counts move charge from anions to cations, so they compare only between sites with like neighbours, and to about 0.03 electron. A positive imbalance makes Vzz more positive, but uneven p orbitals, which aren't counted, often outweigh it.", "At Fe1 and Fe2, a coarser mesh of k-points may change the gradient by up to a quarter, or by 0.04 × 10²¹ V/m² where it is small.", "Where the asymmetry is near 1, Vzz's sign and axis say little.", "The remaining notes are on the crystal's structure and ground state.", "Another structure of this formula, one from Alexandria in space group Cmcm too, with much the same sites, lies 24 meV per atom below the crystal."]}, "run_times": {"this_property": ["Our DFT code, r²SCAN single point with electric field gradients, 2 runs (6 atoms, spin-polarised): 75 s (2,750 k-points) and 2.2 min (6,000 k-points) on 16 vCPUs (Intel Xeon).", "Our DFT code, r²SCAN single point (6 atoms, 1,296 k-points, spin-polarised): 2.7 min on 4 vCPUs (Intel Xeon).", "Together these used 66 vCPU-minutes."]}}